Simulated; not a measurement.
{"formula": "CuCr3O8", "space_group": "C2/m", "property": "a calculation that gave no result", "of": {"calculation": "the electrons' response", "settings": {"functional": "hse06"}}, "method": {"name": "the electrons' response in HSE06, for the crystal as relaxed in r²SCAN+U (U = 1 eV on Cr)", "program": "dft"}, "notes": ["The remaining notes are on the crystal's structure and ground state.", "r²SCAN binds monovalent Cu in oxides too weakly against divalent Cu and the metal, by about 0.1 eV for each Cu atom in our test against measurement. So it makes Cu₂O unstable against CuO and Cu, though the real one is stable.", "In our tests on oxides, the gap in r²SCAN with a U missed measured ones by 0.5 eV on average, and was about as often too wide as too narrow.", "r²SCAN+U can choose the wrong magnetic order, or give one to a crystal that really has none."], "structure": {"cell": {"a": 8.155, "b": 5.496, "c": 6.291, "beta": 92.81}, "sites": [["Cu", "2a", 0, 0, 0], ["Cr", "2c", 0, 0, 0.5], ["Cr", "4i", 0.3535, 0, 0.2625], ["O", "4i", 0.2377, 0, 0.0469], ["O", "4i", 0.2351, 0, 0.4656], ["O", "8j", 0.0294, 0.2446, 0.7308]], "relaxed_in": "r²SCAN+U (U = 1 eV on Cr)", "starting_structure": "a calculated one from the Alexandria database"}, "ground_state": {"method": "r²SCAN+U", "program": "dft", "energy_above_hull_meV_per_atom": 35, "magnetic_order": "ferromagnetic"}, "notes_on_the_results": {"notes": ["The electrons, or their response, did not reach self-consistency."]}, "run_times": {"this_calculation": ["HSE06 single point (12 atoms, 60 k-points, spin-polarised): 7.0 min on 16 vCPUs (Intel Xeon).", "HSE06 DFPT permittivity and Born charges with their ground state, stopped by an error, 2 runs (12 atoms, 60 k-points, spin-polarised): 4.6 to 5.6 min each on 32 vCPUs.", "Together these used 7.3 vCPU-hours."]}}